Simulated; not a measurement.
{"formula": "Ca2Au6Ge", "space_group": "P-3m1", "property": "orbital make-up of the electronic states", "method": {"name": "r²SCAN, with Löwdin's projections of the states", "program": "our DFT code", "known_error": "In our tests on 61 crystals, our DFT code and VASP agreed within 0.05 eV on a centre and 1 point on a share nine times in ten, but another choice of orbitals often changes a share by 10 to 60% of itself, and typically moves a centre by 0.1 eV, or by 0.3 for an early metal's d and 0.7 for a metal's p."}, "notes": ["Our DFT code projects the states on free atoms' orbitals, made orthogonal by Löwdin's method, and our own script averages over energy, so counts and shares are approximate.", "A shell's centre is the mean energy of the middle 80% of its filled states, over all its element's atoms, and its marks are the means around their 10% and 90% points. Its count includes its share of the bonds, so a formally empty shell has one too.", "Energies are from the Fermi level, and states are counted down to −12 eV, or −17 for Ge 4s and Ge 4p. A shell may have gaps between its marks, so its centre is a mean and needn't be a level. Weight in a distant band can pull a mark far out, and the centre too.", "Densities of states are of both spins, and are converged to about 5%, except beside narrow peaks and in dips. Those at the Fermi level are averaged over about 0.1 eV, so beside a steep edge they take in its tail.", "The empty d shell of Ca is projected on for the shares, and not for the counts.", "The d shell of Ca is wide enough to take in part of the neighbours' states, so its weight at the Fermi level can be too high.", "These states are calculated without spin–orbit coupling, which would split Au 5d."], "caution": "Some of these results are doubtful; see the notes after them.", "structure": {"cell": {"a": 6.187, "c": 5.564}, "sites": [["Ca", "2d", "1/3", "2/3", 0.1738], ["Au", "6i", 0.1819, 0.8181, 0.6891], ["Ge", "1a", 0, 0, 0]], "relaxed_in": "r²SCAN", "starting_structure": "a calculated one from the Alexandria database"}, "values": {"filled_shells": {"Au 5d": {"electrons_per_atom": 9.8, "centre_eV": -4.57, "lower_mark_eV": -5.9, "upper_mark_eV": -3.0}, "Ge 4s": {"electrons_per_atom": 1.7, "centre_eV": -8.84, "lower_mark_eV": -10.4, "upper_mark_eV": -1.8}, "Ge 4p": {"electrons_per_atom": 3.3, "centre_eV": -3.73, "lower_mark_eV": -6.6, "upper_mark_eV": -0.8}}, "states_at_the_fermi_level_per_eV_per_atom": 0.32, "mean_states_per_eV_per_atom_in_ranges_from_the_fermi_level": {"−1.5 to 0 eV": 0.35, "−0.3 to 0 eV": 0.43, "0 to 0.3 eV": 0.29, "0 to 1.5 eV": 0.34}, "shares_at_the_fermi_level_percent": {"Ca 3d": 19, "Au 5d": 15, "Ge 4p": 15, "Ge 4s": 4, "the rest": 47}, "states_at_the_fermi_level_per_eV_per_atom_of_its_element": {"Ca 3d": 0.28, "Au 5d": 0.074, "Ge 4s": 0.11, "Ge 4p": 0.43}}, "ground_state": {"method": "r²SCAN", "program": "our DFT code", "energy_above_hull_meV_per_atom": 32, "magnetic_order": "none"}, "notes_on_the_results": {"notes": ["Within 1.5 eV of the Fermi level the density of states, per eV and atom and averaged over about 0.1 eV, is highest (0.53) at −1.35 eV. It stays above half of that from −1.83 to −0.88 eV, which reaches beyond those 1.5 eV. Within 1.5 eV of the Fermi level it is lowest (0.11) at −0.65 eV.", "The rest of the states lies in shells that aren't named, such as most elements' outer s, or in no orbital, as between the atoms. At the Fermi level it is so large that the named shells are a poor description. Most metals' empty p shells aren't projected on, so their neighbours' counts and shares take in part of that weight."]}, "run_times": {"this_property": ["Our DFT code, r²SCAN single point with density of states, 2 runs (9 atoms, 7×7×7 k-mesh, 12×12×12 k-mesh for the density of states): 19 to 20 s each on 16 vCPUs (AMD EPYC).", "Of these, the runs added for the analysis of the shells (methods run: r²SCAN) used 5.1 vCPU-minutes.", "Of these, the runs added for the analysis of the Fermi level (methods run: r²SCAN) used 5.3 vCPU-minutes.", "A calculation may also rest on runs that weren't added for it."]}}